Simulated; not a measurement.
{"formula": "ScAuSn", "space_group": "F-43m", "property": "self-trapping of a carrier as a small polaron", "of": {"carrier": "hole"}, "method": {"name": "r²SCAN supercell at one k-point, searched from several distortions in PBEsol, with the carrier's self-interaction avoided by taking its energy from an orbital of the distorted, neutral cell and its forces from a run with a twentieth of it", "program": "VASP 6.6.1, with our DFT code for the permittivities", "known_error": "In 34 cases in oxides and halides, of which only three were free holes, it agreed with measurement on whether a carrier traps itself."}, "notes": ["A starting distortion around a single atom was calculated for Sc, Sn and Au.", "The values leave out spin–orbit coupling.", "The remaining notes are on the crystal's structure and ground state.", "In an intermetallic compound, boride, carbide or silicide of a transition metal, the gap in r²SCAN can be too wide as well as too narrow.", "With spin–orbit coupling a gap in r²SCAN is usually too narrow, so it needn't be nearer the real one than the gap without."], "values": {"trapping_energy_eV": 0.0}, "structure": {"cell": {"a": 6.464}, "sites": [["Sc", "4a", 0, 0, 0], ["Au", "4c", 0.25, 0.25, 0.25], ["Sn", "4b", 0.5, 0.5, 0.5]], "relaxed_in": "r²SCAN", "starting_structure": "a measured one from the Crystallography Open Database"}, "ground_state": {"method": "r²SCAN", "program": "our DFT code", "energy_above_hull_meV_per_atom": 0, "magnetic_order": "none"}, "notes_on_the_results": {"notes": ["The supercell has 48 atoms, and its images lie 11.2 Å apart. In that cell, at one mean-value k-point, away from Γ, VASP relaxed three starting distortions with PBEsol, in which none bound the hole, and then the likeliest of them with r²SCAN. In r²SCAN, at that k-point, the undistorted cell's highest filled orbital is 60% on Sc, 21% on Au and 19% on Sn, counting only what lies within spheres about the atoms.", "No self-trapped hole was found. From the likeliest starting structure it spread too far to count as localised in both functionals, even when the forces that it exerts on the atoms were artificially increased. So the trapping energy is given as 0. A large polaron, wider than the cell, isn't ruled out."]}, "run_times": {"this_property": ["Our DFT code, r²SCAN single point (3 atoms, 5×5×5 k-mesh): 7 s on 4 vCPUs (AMD EPYC).", "Our DFT code, r²SCAN DFPT Γ-point phonons, permittivity and Born charges with their ground state (3 atoms, 7×7×7 k-mesh, further k-points of its own for the field's response): 19 s on 4 vCPUs (AMD EPYC)."]}}